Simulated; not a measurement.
{"formula": "Cs3OsCl7", "space_group": "P4/mbm", "property": "Bader charges", "method": {"name": "r²SCAN+rVV10, with Bader's analysis of the density", "program": "our DFT code", "known_error": "In our tests on over 100 crystals, our DFT code's and VASP's mean charges of an element differed by 0.01 e in the median, and by about 0.3 e at most, in perchlorates, where our DFT code's match a calculation with all the electrons."}, "notes": ["Sites are numbered by element in the order of the structure's list, and are given only where an element's atoms differ by 0.05 e or more.", "A Bader charge is not an oxidation state: in a salt it's usually smaller, and in an alloy it also counts how the atoms share the space.", "Our own script averages the atoms' charges, and gives any maximum of the density on a bond between two like atoms of a non-metal or metalloid to those atoms.", "The values leave out spin–orbit coupling.", "The remaining notes are on the crystal's structure and ground state.", "Without a U, the gap in r²SCAN+rVV10 of a compound with moments on an open d shell can be several times too narrow.", "The magnetic orders were compared without spin–orbit coupling, which is strong on Os, and can change which is lowest.", "r²SCAN+rVV10 can choose the wrong magnetic order, or give one to a crystal that really has none."], "caution": "The crystal's structure or ground state is in some doubt; see the notes after the results.", "values": {"mean_charges_e": {"Cs": 0.88, "Os": 1.53, "Cl": -0.6}, "charges_of_unlike_sites_e": {"Cl1": -0.86, "Cl2": -0.56, "Cl3": -0.55}, "mean_basin_volumes_Å3": {"Cs": 38.0, "Os": 13.6, "Cl": 31.3}}, "structure": {"cell": {"a": 9.877, "c": 7.11}, "sites": [["Cs", "2a", 0, 0, 0], ["Cs", "4h", 0.1789, 0.6789, 0.5], ["Os", "2d", 0, 0.5, 0], ["Cl", "2b", 0, 0, 0.5], ["Cl", "4g", 0.1681, 0.6681, 0], ["Cl", "8k", 0.3822, 0.8822, 0.2321]], "relaxed_in": "r²SCAN+rVV10", "starting_structure": "a calculated one from the Alexandria database"}, "ground_state": {"method": "r²SCAN+rVV10", "program": "our DFT code", "energy_above_hull_meV_per_atom": 36, "magnetic_order": "antiferromagnetic"}, "notes_on_the_results": {"notes": ["The remaining notes are on the crystal's structure and ground state.", "By the formula's charges, its Os has four 5d electrons, and in an octahedron spin–orbit coupling usually leaves such an ion with no moment (J = 0). So the real crystal may well have no moments on Os, and no order of them. In our tests K₂OsBr₆ and Ba₂YIrO₆ kept their moments even with the coupling, though both are really non-magnetic (Warzanowski et al., doi:10.1103/PhysRevB.108.125120, 2023; and Hammerath et al., arXiv:1707.06027, 2017)."]}, "run_times": {"this_property": ["Our DFT code, r²SCAN+rVV10 single point with Bader charges (44 atoms, 36 k-points, spin-polarised): 99 s on 16 vCPUs (Intel Xeon)."]}}